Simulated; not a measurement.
{"property": "local vibrational modes of a defect", "host": "bulk 2H-WSe₂", "formula": "WSe2", "defect": "a vacancy of W paired with an interstitial H", "symbol": "v_W–H_i", "charge": "-2", "space_group_of_the_host": "P6_3/mmc", "series": ["Local modes of an interstitial H paired with another defect, in bulk 2H-WSe₂", "Local modes of v_W–H_i in bulk 2H-WSe₂, by charge", "Local modes of v_W–H_i(-2) across hosts"], "method": "Every value is calculated by DFT, and not measured, in the plane-wave PAW program VASP 6.6.1, and is in the meta-GGA r²SCAN unless it's under another method's name. The cell has 72 sites, on the measured lattice (Schutte et al., Journal of Solid State Chemistry, 1987, doi:10.1016/0022-4596(87)90057-0), with one mean-value k-point, a cutoff of 500 eV and the PAW files H_GW, Se_GW and W_sv_GW. Its charge has a uniform background, and its forces no correction for that. Each run began with a rough one in PBEsol, from neutral atoms, whose mismatch in charge can set off a BRMIX warning there. The form and spin that it starts from were the lowest at this charge in HSE06, in a search of many sites, shapes and spins in our DFT code, on an earlier build, in which this charge is stable for some Fermi levels. That leaves out states whose carrier spreads into the host's bands. Such a search misses a lower form in about 4% of cases. r²SCAN relaxed that start, and moved the light atom (H#1) by ±0.02 Å along three axes. The other force constants began as the perfect supercell's in r²SCAN, with guessed springs for new bonds. Those that a local mode needs were then calculated, by further moves along it, until at least 95% of it lay along calculated moves. That analysis is by our own code. To compare methods, the screened hybrid HSE06 and the GGAs PBEsol and RPBE were each set to relax the defect in that cell, and to move it there along the highest of those modes, up to three (only the highest of a degenerate set), allowing for a small change in their shape. All keep that one lattice. Each method's own would change its values. There is no dispersion term, spin–orbit coupling, temperature or zero-point expansion of the lattice.", "lab_check": "For modes of H, r²SCAN passed a check against 43 measured lines, mostly stretches, in Si, Ge, III–V and II–VI compounds and oxides. Taking the anharmonic fundamental where one is given, it was 3.3% off on average and 12% at worst, and its changes between defects in one host were 15% off, with the right sign in all 61 that were over 3%. Ten of those stretches have only a harmonic value, which was 5% too high on average. With the same anharmonic shifts, HSE06 was about 4% off (mostly too high), PBEsol 6% (mostly too low) and RPBE 3%. Over both H and heavier atoms, 45 isotope shifts were 4.6% off. Most of the measured lines were read in abstracts, reviews and tables, and no mode in a gap of the host's bands was among them.", "known_error": "In 95 defects in oxides, nitrides and other crystals with wide gaps, a cell of about twice this size changed local modes by 0.5% on average and 2.6% at most, but for one that relaxed otherwise. A 2×2×2 k-mesh changed those of about 120 defects by 0.2% on average and 3% at most. Harder PAW files at 950 eV changed 115 defects' modes by 0.5% on average and 7% at most. Moving every atom changed three defects' by at most 0.2%. A mode near a band's edge can count as local in one cell and not in another, and one can be missed if it's weakly localised, above all in a gap, or if it lies mostly on a displaced neighbour. Under 1,000 cm⁻¹ HSE06's values, which come from its forces, are now and then rough. ", "definitions": "A local mode here lies outside the perfect crystal's phonon bands (over 1% above their top, or in a gap and 2.5% clear of them), and has at least 30% of its kinetic energy on the light atoms and their neighbours. The defect's other atoms may have modes of their own, which are given apart, and only where they were calculated and lie over 2% above the bands. The point group is that of the atoms within about 3 Å of the defect, to 0.05 Å. Modes that it makes degenerate are given as one, at their mean, since the cell's shape and its k-points can split them, and can lower the point group too. Wavenumbers are harmonic unless they're called anharmonic, and are for each element's commonest isotope. Whether a mode shows in infrared absorption or Raman scattering isn't calculated. A light atom's force constants and own wavenumbers are with every other atom held, along its three principal axes, and aren't lines of a spectrum. Its quartiles are those of the wavenumbers among which its kinetic energy along that axis is shared once all atoms move. Inside the host's bands these are rough, since they rest mostly on the perfect crystal's force constants, and are no sharp lines. A small v is a vacancy.", "notes": ["Its unpaired electrons lie otherwise than in the search."], "structure_in_r²SCAN": {"shape": "One H lies between the sites, with 2 W at 1.86 to 1.87 Å. A 6-fold site of W is empty, 1.90 Å from the H.", "point_group": "Cs, but within 0.15 Å of C2v", "atoms_Å": {"H#1": "0.000 0.000 0.000", "W#2": "-1.607 -0.946 -0.004", "W#3": "1.605 -0.966 -0.001", "W#4": "-1.634 -6.573 -0.013", "W#5": "-3.302 1.835 -0.008"}, "largest_force_left_eV/Å": 0.009}, "electrons_in_r²SCAN": {"net_spin_μB": 1, "moments_in_the_atoms'_spheres_μB": {"W#4": 0.36, "W#5": 0.17}, "least_gap_within_one_spin_at_the_k_point_eV": 0.43, "energies_of_other_net_spins_above_it_unrelaxed_eV": {"3 μB": 0.33}}, "top_of_the_host's_phonon_bands_in_r²SCAN": "313 cm⁻¹, from the force constants of a perfect cell of 120 sites. Those lack the long-range field of the longest longitudinal optical waves, which may lie higher, or in a gap. Without that field a gap among the optical bands can also close, and a mode in it then isn't listed.", "local_modes": [{"r²SCAN_wavenumber_cm⁻¹": 1239, "degeneracy": 1, "lies": "296% above the host's phonon bands", "shares_of_its_kinetic_energy": {"H#1": 0.99}, "moves_for_a_longest_of_1": {"H#1": "0.27 0.96 0.00"}, "changes_of_bonds_with_those_moves": {"H#1–W#2": 0.72, "H#1–W#3": 0.27}, "direction_of_H#1's_move": "90° from the c axis", "isotopes_in_r²SCAN": [{"change": "D in place of H at H#1", "wavenumber_cm⁻¹": 878, "shift_cm⁻¹": -360.4, "ratio_of_H's_to_D's": 1.41}], "by_method_cm⁻¹": {"r²SCAN": 1239, "HSE06": 1243, "PBEsol": 1198, "RPBE": 1230}, "methods'_range_as_%_of_their_mean": 3.7}, {"r²SCAN_wavenumber_cm⁻¹": 1188, "degeneracy": 1, "lies": "279% above the host's phonon bands", "motion": "H#1 moves to and fro between W#2 and W#3, lengthening one distance as it shortens the other: an asymmetric stretch.", "shares_of_its_kinetic_energy": {"H#1": 1.0}, "moves_for_a_longest_of_1": {"H#1": "-0.96 0.27 0.01"}, "changes_of_bonds_with_those_moves": {"H#1–W#2": -0.7, "H#1–W#3": 0.97}, "direction_of_H#1's_move": "90° from the c axis", "isotopes_in_r²SCAN": [{"change": "D in place of H at H#1", "wavenumber_cm⁻¹": 842, "shift_cm⁻¹": -345.9, "ratio_of_H's_to_D's": 1.411}], "by_method_cm⁻¹": {"r²SCAN": 1188, "HSE06": 1168, "PBEsol": 1166, "RPBE": 1182}, "methods'_range_as_%_of_their_mean": 1.8}, {"r²SCAN_wavenumber_cm⁻¹": 824, "degeneracy": 1, "lies": "163% above the host's phonon bands", "motion": "H#1 moves across its bonds to W#2 and W#3: a bend, or wag.", "shares_of_its_kinetic_energy": {"H#1": 0.99}, "moves_for_a_longest_of_1": {"H#1": "0.01 0.00 1.00"}, "direction_of_H#1's_move": "0° from the c axis", "isotopes_in_r²SCAN": [{"change": "D in place of H at H#1", "wavenumber_cm⁻¹": 585, "shift_cm⁻¹": -239.6, "ratio_of_H's_to_D's": 1.41}], "by_method_cm⁻¹": {"r²SCAN": 824, "HSE06": 820, "PBEsol": 756, "RPBE": 776}, "methods'_range_as_%_of_their_mean": 8.6}], "light_atoms_in_r²SCAN": [{"atom": "H#1", "neighbours_Å": {"W#2": 1.865, "W#3": 1.873}, "angle_between_them_°": 118, "principal_axes": [{"axis": "-0.27 -0.96 0.00", "force_constant_eV/Å²": 5.66, "own_wavenumber_cm⁻¹": 1236, "quartiles_cm⁻¹": [1240, 1240, 1240]}, {"axis": "-0.96 0.27 0.01", "force_constant_eV/Å²": 5.21, "own_wavenumber_cm⁻¹": 1185, "quartiles_cm⁻¹": [1190, 1190, 1190]}, {"axis": "0.01 0.00 1.00", "force_constant_eV/Å²": 2.51, "own_wavenumber_cm⁻¹": 822, "quartiles_cm⁻¹": [820, 820, 820]}], "harmonic_zero_point_energy_saved_by_D_meV": 59}], "bonds_by_method_Å": {"mean from H#1 to W#2 and W#3": {"r²SCAN": 1.869, "HSE06": 1.878, "PBEsol": 1.884, "RPBE": 1.877}}, "host_crystal": {"primitive_cell_Å": ["3.2820 0.0000 0.0000", "-1.6410 2.8423 0.0000", "0.0000 0.0000 12.9600"], "supercell_matrices": {"72 sites": [[-2, 2, 0], [-4, -2, 0], [1, 0, 1]]}}, "run_times": ["r²SCAN relaxation, force constants and local modes, in VASP, in the small cell (72 atoms): 1,581 s on 32 vCPUs (Intel Xeon).", "HSE06 relaxation and displacements, in VASP, in the small cell (72 atoms): 17,644 s on 32 vCPUs (Intel Xeon).", "PBEsol relaxation and displacements, in VASP, in the small cell (72 atoms): 1,484 s on 32 vCPUs (AMD EPYC).", "RPBE relaxation and displacements, in VASP, in the small cell (72 atoms): 706 s on 32 vCPUs (AMD EPYC).", "r²SCAN single point at another spin, in VASP, in the small cell (72 atoms): 223 s on 32 vCPUs (AMD EPYC)."]}